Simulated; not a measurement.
{"formula": "InCr(BF4)F2", "space_group": "P1", "property": "barrier to an ion's migration", "of": {"ion": "In", "charge": 1, "mechanism": "vacancy", "path": "the easiest"}, "method": {"name": "a search for hops in the learned potential PET-OMat, which gave no path to be calculated in r²SCAN+U (U = 1 eV on Cr)", "program": "UPET 0.3.1 and ASE 3.30", "known_error": "For vacancies of singly charged cations in eleven crystals in our tests, plain r²SCAN missed measured barriers by 0.1 eV on average, and at worst by 0.3 eV; none of those tests was on a magnet."}, "notes": ["Within one search, any second potential only recalculates the energies, with no atom moved, and its figures aren't given here.", "The remaining notes are on the crystal's structure and ground state.", "In our tests on five chlorides and bromides, the gap in r²SCAN with a U was up to 1.5 eV too narrow. We have tested no fluoride, whose gap may be several eV too narrow.", "r²SCAN+U can choose the wrong magnetic order, or give one to a crystal that really has none."], "caution": "The crystal's structure or ground state is in some doubt; see the notes after the results.", "values": {"barrier_eV": null}, "structure": {"cell": {"a": 4.822, "b": 5.489, "c": 5.922, "alpha": 96.1, "beta": 100.01, "gamma": 104.5}, "sites": [["In", "1a", 0, 0, 0], ["Cr", "1a", 0.2692, 0.7944, 0.6004], ["B", "1a", 0.6797, 0.3293, 0.461], ["F", "1a", 0.0164, 0.8353, 0.3279], ["F", "1a", 0.459, 0.4487, 0.4368], ["F", "1a", 0.5255, 0.7656, 0.8785], ["F", "1a", 0.5902, 0.1038, 0.5623], ["F", "1a", 0.7515, 0.2659, 0.2523], ["F", "1a", 0.9331, 0.4835, 0.6244]], "relaxed_in": "r²SCAN+U (U = 1 eV on Cr)", "starting_structure": "a calculated one from the Alexandria database"}, "ground_state": {"method": "r²SCAN+U", "program": "dft", "energy_above_hull_meV_per_atom": 92, "magnetic_order": "ferromagnetic", "kind_of_order_is_decided_in_this_method": false}, "notes_on_the_results": {"notes": ["No barrier is given, since in the learned potential PET-OMat the atoms round the vacancy rearrange too far for it to be followed from site to site, which can be a sign that the crystal itself is unstable. That rests on structures that the potential relaxed and DFT didn't.", "The remaining notes are on the crystal's structure and ground state.", "The lowest calculated mixture of competing phases rests on the fitted energy of Cr, with which that metal's compounds are usually off by 0.1 eV for each of its atoms, and seldom by over 0.3. Alloys and other metal-rich compounds of Cr are left out in r²SCAN+U, and one of them might lower the mixture.", "The magnetic order is undecided, since the lowest states are too close to rank with confidence.", "The gap depends on the order: in r²SCAN+U and on the same k-points, another state, with opposed spins and no net moment, has a gap that is 0.15 eV wider."]}, "run_times": {"this_property": ["The learned potential PET-OMat, relaxations and nudged elastic bands for a vacancy's hops, unfinished (71 atoms): 48 s on 16 vCPUs (Intel Xeon)."]}}